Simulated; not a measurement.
{"property": "hyperfine couplings of a paramagnetic defect, as ESR and ENDOR would see them", "host": "wurtzite AlN", "formula": "AlN", "defect": "O on a site of N next to Zn on a site of Al", "symbol": "O_N–Zn_Al", "charge": 1, "spin_S": "1/2", "method": "Every coupling is calculated by DFT, and not measured, in the plane-wave PAW program VASP 6.6.1 (a patched build), with the tensors as in Szász, Hornos, Marsman and Gali (Phys. Rev. B 88, 075202). Each is under its method's name: the screened hybrid HSE06; DD-PBE0, an unscreened hybrid with a share of 1/ε∞ = 0.236 of exact exchange (with ε∞ from r²SCAN in our DFT code); the meta-GGA r²SCAN; or the GGA PBEsol. With less exact exchange a trapped carrier tends to spread further. The cell has 160 sites, on r²SCAN's lattice from our DFT code, with the Γ point alone, a cutoff of 400 eV and the PAW files Al_GW, N, O and Zn_GW. The starting structure and the spin came from an earlier search over sites, shapes and spins, in r²SCAN and HSE06 in our DFT code. HSE06 relaxed it at that spin, aiming at forces under 0.05 eV/Å. Each method was then made self-consistent at that one structure and spin, from HSE06's orbitals. To show the one k-point's error, which is probably smaller in the hybrids, PBEsol was also run on a 2×2×2 Monkhorst–Pack mesh. The contact term includes VASP's perturbative term for the core's polarisation at N and O, which VASP finds with a GGA's potential in every method. It leaves out the frozen core's polarisation at Al and Zn. The calculation is scalar-relativistic, with no spin–orbit coupling, and so has no g shift and no orbital term. It has no vibrations either. Nuclear spins, moments and abundances are from EasySpin's table, after Stone (IAEA INDC(NDS)-0658 and 0650). For Zn the quadrupole moment is from Stone's later table (INDC(NDS)-0833).", "lab_check": "For nuclei other than transition-metal guests' own, the method passed its check against 73 measured couplings of 45 centres: HSE06's median error in a coupling's size was 7%, with 65 within 30%. DD-PBE0's was 7%, r²SCAN's 10% and PBEsol's 19%. HSE06's median error in 16 measured quadrupole couplings' sizes was 8%, and 58 of 71 centres had the point group of their source's model. Signs weren't checked, and many of the measured values were read from abstracts or from others' tables. Another 8 measured centres have no finished calculation.", "known_error": "In tests in HSE06 on a few centres, the largest coupling of the atom with the most spin changed by up to 7% in a cell twice as large (5 centres, in SiC, AlN, Si₃N₄ and HfO₂), by up to 3% with a higher cutoff and finer grids (9 centres), and by under 1% when relaxed further (10). In the first two of those tests, weaker couplings changed by up to 11% and 6%. All of those were at the Γ point. For five more centres in smaller cells of InGaZnO₄, In₂O₃ and ZnO, three of them at a mean-value point, the higher cutoff and finer grids changed none by over 4%. In narrower gaps the spin reaches further, and the errors are larger: for Se⁺ in Si, in PBEsol, 512 sites on a mesh changed the nearest Si's coupling by about 20%, and a weaker one by over a factor of two. Each PAW file was tested on a few small radicals or free ions, against all-electron X2C in PySCF in the same functional, with the coupling's operator by our own code. Each isotope below has VASP's error in a for the worst test with s-like spin, and for the worst with pure p or d spin, whose a comes from polarisation alone, where there was such a test. Those errors are percentages of the all-electron HSE06 value, and a positive one lies on the side away from zero. With p or d spin, much of r²SCAN's and PBEsol's difference from HSE06 in a is this error in the core's treatment, so b and the atoms' spins compare the functionals more fairly. The field gradients weren't tested in that way. Quadrupole couplings of B, Zn, Ga, Ge and In may be somewhat off. Searching 61 defects again, with three times the random moves, found a lower state at 7 of their 183 stable charges (4%).", "definitions": "Couplings are for H = S·A·I, with the state's whole spin S, and include the sign of the isotope's magnetic moment. The isotropic part a is the contact term. The axial part b is half of the dipolar principal value of largest size, so an axial tensor has a + 2b along its axis and a − b across it. At g = 2, 28.0 MHz splits a line by 1 mT. Vzz is the electric field gradient's principal value of largest size, and η is |Vxx − Vyy|/|Vzz|. In the methods other than HSE06, b and Vzz are from the principal values whose axes lie nearest to HSE06's. An atom's spin is the net spin, in electrons, of all the space that is nearer to it than to any other atom, so a vacancy's is shared among its neighbours. The parts by angular momentum are those within its PAW sphere, which misses much of a diffuse orbital and can take in some of a neighbour's. Places are in Å from the defect's middle. They and the axes are in the Cartesian frame of the primitive cell below. A small v is a vacancy.", "notes": ["The a of Zn is rough here, as it leaves out the core's polarisation. VASP's term for that is 11% of it in PBEsol.", "The quadrupole coupling of Al may be somewhat too small, through its PAW file."], "structure_in_HSE06": {"in_words": "One Zn lies on a 4-fold site of Al, with 3 N at 1.92 to 2.13 Å and 1 O at 2.15 Å. One O lies on a 4-fold site of N, with 3 Al at 1.88 to 1.91 Å and 1 Zn at 2.15 Å. Those two atoms are 2.15 Å apart.", "atoms_as_element_x_y_z_spin": ["Zn -0.90 0.52 0.29 0.05", "O 0.90 -0.52 -0.29 0.00", "Al 2.36 0.47 0.36 0.00", "Al 0.78 -2.29 0.36 0.00", "Al 0.78 -0.45 -2.19 0.00", "N -2.44 -0.51 -0.23 0.10", "N -0.78 2.37 -0.23 0.10", "N -0.80 0.46 2.42 0.53"]}, "spin_on_all_atoms_by_element": {"HSE06": {"Al": 0.0, "N": 0.95, "O": 0.0, "Zn": 0.05}, "DD-PBE0": {"Al": 0.0, "N": 0.95, "O": 0.0, "Zn": 0.05}, "r²SCAN": {"Al": 0.0, "N": 0.94, "O": 0.0, "Zn": 0.06}, "PBEsol": {"Al": 0.02, "N": 0.91, "O": 0.0, "Zn": 0.06}, "PBEsol on the mesh": {"Al": 0.03, "N": 0.91, "O": 0.0, "Zn": 0.07}}, "isotopes": {"⁶⁷Zn": {"I": "5/2", "γ/2π_MHz/T": 2.669, "Q_barn": 0.122, "natural_abundance_percent": 4.1, "tests_on_radicals": {"with s-like spin": {"all_electron_a_in_HSE06_MHz": 577, "VASP's_error_percent": {"HSE06": -2, "r²SCAN": -1, "PBEsol": 0}}, "VASP's_error_in_b_in_HSE06_percent": 3}}, "¹⁷O": {"I": "5/2", "γ/2π_MHz/T": -5.774, "Q_barn": -0.0256, "natural_abundance_percent": 0.038, "tests_on_radicals": {"with s-like spin": {"all_electron_a_in_HSE06_MHz": -275, "VASP's_error_percent": {"HSE06": 3, "r²SCAN": 15, "PBEsol": 6}}, "with pure p spin": {"all_electron_a_in_HSE06_MHz": -58.8, "VASP's_error_percent": {"HSE06": 5, "r²SCAN": 69, "PBEsol": 19}}, "VASP's_error_in_b_in_HSE06_percent": 2}}, "¹⁴N": {"I": "1", "γ/2π_MHz/T": 3.078, "Q_barn": 0.02044, "natural_abundance_percent": 99.632, "tests_on_radicals": {"with s-like spin": {"all_electron_a_in_HSE06_MHz": 127, "VASP's_error_percent": {"HSE06": 2, "r²SCAN": 13, "PBEsol": 5}}, "with pure p spin": {"all_electron_a_in_HSE06_MHz": 26.2, "VASP's_error_percent": {"HSE06": 6, "r²SCAN": 67, "PBEsol": 22}}, "VASP's_error_in_b_in_HSE06_percent": 3}}, "²⁷Al": {"I": "5/2", "γ/2π_MHz/T": 11.103, "Q_barn": 0.1466, "natural_abundance_percent": 100.0, "tests_on_radicals": {"with s-like spin": {"all_electron_a_in_HSE06_MHz": 640, "VASP's_error_percent": {"HSE06": -1, "r²SCAN": -5, "PBEsol": 0}}, "with pure p spin": {"all_electron_a_in_HSE06_MHz": -118, "VASP's_error_percent": {"HSE06": 4, "r²SCAN": 11, "PBEsol": -4}}, "VASP's_error_in_b_in_HSE06_percent": 0}}}, "about_the_shells": "No symmetry was imposed on the runs. The approximate point group has those of the crystal's operations that keep the nearby atoms within 0.07 Å (0.2 Å in a flexible network, if its bonds match), and the main spins and their couplings within 15%, in HSE06 or on a mesh if one was run. Spins and tensors are averaged over it, since the supercell and its k-point often have less symmetry than the defect. Where they split like nuclei by more than that, the group found is too low. A shell is the nuclei of one element that lie about as far from the defect's middle and whose principal values match within about 5% of the largest, by symmetry or by chance. Its values are their mean, and its place, neighbours and axis are those of one of them. Only the defect's own atoms, those with the most spin and the most strongly coupled are given, and none that lies nearly as close to the defect's image in the next cell. The values are for one frozen structure, whose spin can be gathered on fewer atoms than ESR finds. A real centre that hops or tunnels between like distortions shows their average, and one on another of the host's sites may differ.", "approximate_point_group": "Cs", "shells": [{"nucleus": "⁶⁷Zn", "count": 1, "role": "the defect's own", "place_Å": "-0.90 0.52 0.29", "from_the_nearest_atom_with_the_most_spin_Å": 2.13, "neighbours": "3 N at 1.92 to 2.13 Å and 1 O at 2.15 Å", "spin_on_each_atom": {"HSE06": 0.053, "DD-PBE0": 0.054, "r²SCAN": 0.06, "PBEsol": 0.06, "PBEsol on the mesh": 0.066}, "spin_in_its_sphere_in_HSE06": {"s": -0.017, "p": 0.026, "d": 0.051}, "isotropic_a_MHz": {"HSE06": -78.8, "DD-PBE0": -78.2, "r²SCAN": -57.4, "PBEsol": -24.4, "PBEsol on the mesh": -27.4}, "axial_b_MHz": {"HSE06": 9.38, "DD-PBE0": 9.43, "r²SCAN": 8.42, "PBEsol": 7.06, "PBEsol on the mesh": 7.75}, "principal_values_in_HSE06_MHz": [-93.7, -82.7, -60.1], "axis_of_b_in_HSE06": "0.17 -0.10 0.98", "quadrupole_coupling_eQVzz/h_MHz": {"HSE06": -36.5, "DD-PBE0": -36.5, "r²SCAN": -33.1, "PBEsol": -31.0, "PBEsol on the mesh": -31.3}, "η_in_HSE06": 0.55}, {"nucleus": "¹⁷O", "count": 1, "role": "the defect's own", "place_Å": "0.90 -0.52 -0.29", "from_the_nearest_atom_with_the_most_spin_Å": 3.34, "neighbours": "3 Al at 1.88 to 1.91 Å and 1 Zn at 2.15 Å", "spin_on_each_atom": {"HSE06": 0.0, "DD-PBE0": 0.0, "r²SCAN": 0.001, "PBEsol": 0.002, "PBEsol on the mesh": 0.001}, "spin_in_its_sphere_in_HSE06": {"p": 0.001}, "isotropic_a_MHz": {"HSE06": 2.89, "DD-PBE0": 2.88, "r²SCAN": 2.19, "PBEsol": 1.2, "PBEsol on the mesh": 1.59}, "core's_part_of_a_in_HSE06_MHz": 0.14, "axial_b_MHz": {"HSE06": -0.69, "DD-PBE0": -0.69, "r²SCAN": -0.65, "PBEsol": -0.64, "PBEsol on the mesh": -0.5}, "principal_values_in_HSE06_MHz": [3.81, 3.36, 1.51], "axis_of_b_in_HSE06": "-0.06 0.04 1.00", "quadrupole_coupling_eQVzz/h_MHz": {"HSE06": 0.8, "DD-PBE0": 0.78, "r²SCAN": 0.77, "PBEsol": 0.7, "PBEsol on the mesh": 0.62}, "η_in_HSE06": 0.04}, {"nucleus": "¹⁴N", "count": 1, "role": "the one with the most spin in HSE06", "place_Å": "-0.80 0.46 2.42", "neighbours": "3 Al at 1.91 Å and 1 Zn at 2.13 Å", "spin_on_each_atom": {"HSE06": 0.53, "DD-PBE0": 0.527, "r²SCAN": 0.413, "PBEsol": 0.305, "PBEsol on the mesh": 0.338}, "spin_in_its_sphere_in_HSE06": {"s": 0.012, "p": 0.355}, "isotropic_a_MHz": {"HSE06": 14.2, "DD-PBE0": 13.5, "r²SCAN": 24.0, "PBEsol": 7.27, "PBEsol on the mesh": 8.94}, "core's_part_of_a_in_HSE06_MHz": -25.6, "axial_b_MHz": {"HSE06": 25.7, "DD-PBE0": 25.5, "r²SCAN": 20.4, "PBEsol": 14.5, "PBEsol on the mesh": 16.1}, "principal_values_in_HSE06_MHz": [65.6, -11.5, -11.4], "axis_of_b_in_HSE06": "0.05 -0.03 1.00", "quadrupole_coupling_eQVzz/h_MHz": {"HSE06": 5.05, "DD-PBE0": 5.03, "r²SCAN": 4.08, "PBEsol": 3.19, "PBEsol on the mesh": 3.47}, "η_in_HSE06": 0.02}, {"nucleus": "²⁷Al", "count": 1, "place_Å": "0.80 -0.46 2.88", "from_the_nearest_atom_with_the_most_spin_Å": 1.91, "neighbours": "4 N at 1.87 to 1.91 Å", "spin_on_each_atom": {"HSE06": 0.001, "DD-PBE0": 0.001, "r²SCAN": 0.0, "PBEsol": 0.003, "PBEsol on the mesh": 0.003}, "spin_in_its_sphere_in_HSE06": {"s": -0.002, "p": -0.002, "d": 0.004}, "isotropic_a_MHz": {"HSE06": -22.1, "DD-PBE0": -21.8, "r²SCAN": -17.8, "PBEsol": -11.4, "PBEsol on the mesh": -12.8}, "axial_b_MHz": {"HSE06": 1.43, "DD-PBE0": 1.43, "r²SCAN": 0.99, "PBEsol": 0.81, "PBEsol on the mesh": 0.94}, "principal_values_in_HSE06_MHz": [-23.9, -23.1, -19.2], "axis_of_b_in_HSE06": "0.83 -0.48 0.28", "quadrupole_coupling_eQVzz/h_MHz": {"HSE06": 4.37, "DD-PBE0": 4.36, "r²SCAN": 3.6, "PBEsol": 3.2, "PBEsol on the mesh": 3.36}, "η_in_HSE06": 0.01}, {"nucleus": "²⁷Al", "count": 2, "place_Å": "-2.40 -0.47 2.86", "from_the_nearest_atom_with_the_most_spin_Å": 1.91, "neighbours": "4 N at 1.87 to 1.91 Å", "spin_on_each_atom": {"HSE06": -0.004, "DD-PBE0": -0.004, "r²SCAN": -0.003, "PBEsol": 0.0, "PBEsol on the mesh": 0.0}, "spin_in_its_sphere_in_HSE06": {"s": -0.002, "p": -0.004, "d": 0.003}, "isotropic_a_MHz": {"HSE06": -22.0, "DD-PBE0": -21.7, "r²SCAN": -18.3, "PBEsol": -12.6, "PBEsol on the mesh": -13.5}, "axial_b_MHz": {"HSE06": 0.83, "DD-PBE0": 0.82, "r²SCAN": 0.52, "PBEsol": 0.41, "PBEsol on the mesh": 0.48}, "principal_values_in_HSE06_MHz": [-23.0, -22.5, -20.3], "axis_of_b_in_HSE06": "0.83 0.48 -0.29", "quadrupole_coupling_eQVzz/h_MHz": {"HSE06": 4.61, "DD-PBE0": 4.6, "r²SCAN": 4.01, "PBEsol": 3.73, "PBEsol on the mesh": 3.83}, "η_in_HSE06": 0.49}, {"nucleus": "¹⁴N", "count": 2, "place_Å": "-2.44 -0.51 -0.23", "from_the_nearest_atom_with_the_most_spin_Å": 3.26, "neighbours": "3 Al at 1.86 to 1.90 Å and 1 Zn at 1.92 Å", "spin_on_each_atom": {"HSE06": 0.1, "DD-PBE0": 0.1, "r²SCAN": 0.101, "PBEsol": 0.09, "PBEsol on the mesh": 0.097}, "spin_in_its_sphere_in_HSE06": {"s": 0.003, "p": 0.071}, "isotropic_a_MHz": {"HSE06": 3.17, "DD-PBE0": 3.05, "r²SCAN": 5.38, "PBEsol": 1.88, "PBEsol on the mesh": 2.14}, "core's_part_of_a_in_HSE06_MHz": -5.24, "axial_b_MHz": {"HSE06": 5.31, "DD-PBE0": 5.32, "r²SCAN": 5.31, "PBEsol": 4.51, "PBEsol on the mesh": 4.82}, "principal_values_in_HSE06_MHz": [13.8, -2.15, -2.11], "axis_of_b_in_HSE06": "0.63 0.17 0.76", "quadrupole_coupling_eQVzz/h_MHz": {"HSE06": 1.48, "DD-PBE0": 1.49, "r²SCAN": 1.43, "PBEsol": 1.27, "PBEsol on the mesh": 1.35}, "η_in_HSE06": 0.25}, {"nucleus": "¹⁴N", "count": 1, "place_Å": "0.76 -0.44 4.76", "from_the_nearest_atom_with_the_most_spin_Å": 2.96, "neighbours": "4 Al at 1.88 to 1.90 Å", "spin_on_each_atom": {"HSE06": 0.047, "DD-PBE0": 0.047, "r²SCAN": 0.047, "PBEsol": 0.043, "PBEsol on the mesh": 0.046}, "spin_in_its_sphere_in_HSE06": {"s": 0.001, "p": 0.035}, "isotropic_a_MHz": {"HSE06": 2.12, "DD-PBE0": 2.06, "r²SCAN": 2.96, "PBEsol": 1.18, "PBEsol on the mesh": 1.07}, "core's_part_of_a_in_HSE06_MHz": -2.57, "axial_b_MHz": {"HSE06": 2.67, "DD-PBE0": 2.67, "r²SCAN": 2.6, "PBEsol": 2.29, "PBEsol on the mesh": 2.4}, "principal_values_in_HSE06_MHz": [7.45, -0.56, -0.53], "axis_of_b_in_HSE06": "0.46 -0.27 0.85", "quadrupole_coupling_eQVzz/h_MHz": {"HSE06": 0.37, "DD-PBE0": 0.37, "r²SCAN": 0.32, "PBEsol": 0.28, "PBEsol on the mesh": 0.29}, "η_in_HSE06": 0.06}, {"nucleus": "¹⁴N", "count": 2, "place_Å": "-2.35 -0.44 4.76", "from_the_nearest_atom_with_the_most_spin_Å": 2.95, "neighbours": "4 Al at 1.89 Å", "spin_on_each_atom": {"HSE06": 0.044, "DD-PBE0": 0.044, "r²SCAN": 0.046, "PBEsol": 0.044, "PBEsol on the mesh": 0.046}, "spin_in_its_sphere_in_HSE06": {"s": 0.001, "p": 0.033}, "isotropic_a_MHz": {"HSE06": 1.91, "DD-PBE0": 1.86, "r²SCAN": 2.82, "PBEsol": 1.16, "PBEsol on the mesh": 1.06}, "core's_part_of_a_in_HSE06_MHz": -2.39, "axial_b_MHz": {"HSE06": 2.48, "DD-PBE0": 2.47, "r²SCAN": 2.54, "PBEsol": 2.29, "PBEsol on the mesh": 2.41}, "principal_values_in_HSE06_MHz": [6.88, -0.59, -0.56], "axis_of_b_in_HSE06": "-0.43 -0.24 0.87", "quadrupole_coupling_eQVzz/h_MHz": {"HSE06": 0.33, "DD-PBE0": 0.32, "r²SCAN": 0.32, "PBEsol": 0.31, "PBEsol on the mesh": 0.3}, "η_in_HSE06": 0.16}], "agreement_between_methods": {"about": "Each is against HSE06. The overlap is 1 − Σ|s − s′|/Σ(|s| + |s′|) over all atoms, and is 1 where their spins are the same. The counts and the mean are over the shells above that have a principal value of 5 MHz or more in HSE06, and the mean is of the changes' sizes, in the principal value whose axis lies nearest to that of HSE06's largest. DD-PBE0 has nearly HSE06's share of exact exchange in this host, so their agreement is little test.", "DD-PBE0": {"overlap_of_the_atoms'_spins": 1.0, "shells_with_the_same_sign_of_a": "7 of 7", "same_strongest_shell": true, "mean_change_in_the_largest_principal_value_percent": 1}, "r²SCAN": {"overlap_of_the_atoms'_spins": 0.88, "shells_with_the_same_sign_of_a": "7 of 7", "same_strongest_shell": true, "mean_change_in_the_largest_principal_value_percent": 15}, "PBEsol": {"overlap_of_the_atoms'_spins": 0.75, "shells_with_the_same_sign_of_a": "7 of 7", "same_strongest_shell": true, "mean_change_in_the_largest_principal_value_percent": 37}}, "host_crystal": {"space_group": "P6_3mc", "primitive_cell_Å": ["3.1071 0.0000 0.0000", "-1.5536 2.6908 0.0000", "0.0000 0.0000 4.9789"], "supercell_matrix": [[-4, 0, 0], [1, -2, 2], [2, 5, 0]], "nearest_image_Å": 12.4}, "run_times": ["a rough start in PBEsol or PBEsol+U, an HSE06 relaxation, and the couplings in HSE06 and then in the three other methods, and in PBEsol on a mesh, in VASP (160 atoms): 3,944 s on 16 vCPUs (AMD EPYC)."]}